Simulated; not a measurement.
{"formula": "CaIr2O6", "space_group": "Pnma", "property": "electric field gradients and quadrupole couplings", "method": {"name": "r²SCAN", "program": "our DFT code", "known_error": "These runs use our DFT code's usual PAW data, as the ground state did."}, "notes": ["The gradients are for atoms at rest. Vzz is the tensor's principal value of largest size. A coupling is the size of eQVzz/h, for the isotope's tabulated quadrupole moment Q (Stone, IAEA, INDC(NDS)-0833, 2021). A site's number counts its element's sites in the structure's order.", "Spin–orbit coupling is left out, which can move the gradients at and beside Ir. In our tests it moved some heavy elements' by next to nothing, and Bi's in Bi₂Se₃ by over half.", "The gradients are those of the magnetic state, whose order, uneven filling of the orbitals or slight distortion can give a site a gradient or an asymmetry that the structure's symmetry forbids. Where it makes a site's atoms differ, the largest is given. An NQR line leaves out the hyperfine field of that order, which would split it.", "The gradient at Ir depends on how its open d shell is filled, which spin–orbit coupling, left out here, can change. In our tests on four salts of Fe with nearly degenerate d orbitals, the splittings were mostly 1.6 to 3 times too large.", "The remaining notes are on the crystal's structure and ground state.", "Without a U, r²SCAN can turn an insulating oxide or halide with moments into a metal.", "The magnetic orders were compared without spin–orbit coupling, which is strong on Ir, and can change which is lowest.", "r²SCAN can give a metal moments that are too large, or that the real one lacks, and can choose the wrong order."], "caution": "Some of these results are doubtful; see the notes after them.", "values": {"sites": {"Ca": {"Vzz_1e21_V_per_m2": 0.97, "asymmetry": 0.52, "isotope": "43Ca", "quadrupole_coupling_size_MHz": 0.954, "highest_NQR_line_MHz": 0.199}, "Ir": {"Vzz_1e21_V_per_m2": -13.1, "asymmetry": 0.38, "Vzz_axis": "at 49° to its shortest bond (to O)", "isotope": "191Ir", "quadrupole_coupling_size_MHz": 258, "highest_NQR_line_MHz": 132}, "O1": {"Vzz_1e21_V_per_m2": 8.93, "asymmetry": 0.55, "isotope": "17O", "quadrupole_coupling_size_MHz": 5.53, "highest_NQR_line_MHz": 1.57}, "O2": {"Vzz_1e21_V_per_m2": 8.85, "asymmetry": 0.71, "isotope": "17O", "quadrupole_coupling_size_MHz": 5.48, "highest_NQR_line_MHz": 1.52}, "O3": {"Vzz_1e21_V_per_m2": -8.78, "asymmetry": 0.73, "isotope": "17O", "quadrupole_coupling_size_MHz": 5.44, "highest_NQR_line_MHz": 1.5}, "O4": {"Vzz_1e21_V_per_m2": 9.05, "asymmetry": 0.26, "isotope": "17O", "quadrupole_coupling_size_MHz": 5.6, "highest_NQR_line_MHz": 1.66}}}, "structure": {"cell": {"a": 10.926, "b": 7.276, "c": 5.285}, "sites": [["Ca", "4c", 0.0454, 0.25, 0.0398], ["Ir", "8d", 0.1386, 0.5013, 0.5593], ["O", "4c", 0.1461, 0.25, 0.4345], ["O", "4c", 0.3738, 0.25, 0.1861], ["O", "8d", 0.0237, 0.5428, 0.2731], ["O", "8d", 0.2143, 0.0653, 0.8777]], "relaxed_in": "r²SCAN", "starting_structure": "a guess, made by putting other elements into another crystal's structure, and relaxing or resizing it with learned potentials"}, "ground_state": {"method": "r²SCAN", "program": "our DFT code", "energy_above_hull_meV_per_atom": 4, "magnetic_order": "antiferromagnetic"}, "notes_on_the_results": {"notes": ["By Löwdin's projections in our DFT code, Ir's d orbitals hold 6.79 electrons, and dxy + dx²−y² − (dxz + dyz)/2 − dz² is −0.20, with z along the axis of Vzz. These counts move charge from anions to cations, so they compare only between sites with like neighbours, and to about 0.03 electron. A positive imbalance makes Vzz more positive, but uneven p orbitals, which aren't counted, often outweigh it.", "The gradient at Ir is less sure than the known error says.", "At Ca, O1, O2, O3 and O4, a coarser mesh of k-points may change the gradient by up to a quarter, or by 0.04 × 10²¹ V/m² where it is small.", "The remaining notes are on the crystal's structure and ground state.", "An estimate puts this formula's other structure higher. It rests on a stored DFT result in VASP's r²SCAN, shifted by a fit to the scale of our DFT code's r²SCAN. Only the shift depends on a structure that a learned potential relaxed.", "By the formula's charges, its Ir has four 5d electrons, and in an octahedron spin–orbit coupling usually leaves such an ion with no moment (J = 0). So the real crystal may well have no moments on Ir, and no order of them. In our tests K₂OsBr₆ and Ba₂YIrO₆ kept their moments even with the coupling, though both are really non-magnetic (Warzanowski et al., doi:10.1103/PhysRevB.108.125120, 2023; and Hammerath et al., arXiv:1707.06027, 2017)."]}, "run_times": {"this_property": ["Our DFT code, r²SCAN single point with electric field gradients (36 atoms, 240 k-points, spin-polarised): 2.5 min on 16 vCPUs (Intel Xeon).", "Our DFT code, r²SCAN single point with electric field gradients on a coarser k-mesh as a check (36 atoms, 120 k-points, spin-polarised): 86 s on 16 vCPUs (Intel Xeon).", "Our DFT code, r²SCAN single point (36 atoms, 240 k-points, spin-polarised): 4.3 min on 16 vCPUs (AMD EPYC).", "Together these used 2.2 vCPU-hours."]}}